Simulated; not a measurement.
{"formula": "CsCaScF6", "space_group": "Imma", "property": "refractive index and optical absorption", "method": {"name": "r²SCAN by independent particles, moved to HSE06's gap, without excitons, local fields, phonons or spin–orbit coupling", "program": "dft", "known_error": "In our tests on 54 crystals with direct gaps over 1.2 eV, it missed the refractive index measured below the gap by 3% on average, while Abbe numbers were about a quarter too high, and absorption near the edge was often only half the measured."}, "notes": ["The onsets rest on HSE06's gap, which is too narrow in such halides, and leave out excitons, which lower a real edge and so take back part of that error. In our tests on five, that gap lay from 1.5 eV under the measured edge of absorption to 0.3 above it.", "The remaining notes are on the crystal's structure and ground state.", "The gap of a halide in r²SCAN is typically 25 to 35% too narrow, by our tests."], "structure": {"cell": {"a": 7.881, "b": 7.888, "c": 11.052}, "sites": [["Cs", "4e", 0, 0.25, 0.6315], ["Ca", "4a", 0, 0, 0], ["Sc", "4c", 0.25, 0.25, 0.25], ["F", "4e", 0, 0.25, 0.2924], ["F", "4e", 0, 0.25, 0.9085], ["F", "16j", 0.2147, 0.0695, 0.1256]], "relaxed_in": "r²SCAN", "starting_structure": "a calculated one from the Alexandria database"}, "values": {"refractive_index_at_long_wavelengths": 1.43, "electronic_permittivity": 2.05, "refractive_index_at_589_nm": 1.44, "refractive_index_at_589_nm_by_polarisation": {"along a": 1.43, "along b": 1.45, "along c": 1.44}, "birefringence_at_long_wavelengths": 0.011, "birefringence_at_589_nm": 0.012, "abbe_number": 82, "onset_of_direct_absorption_at_1_per_μm_eV": 8.49, "onset_above_band_gap_eV": 0.12, "onset_of_direct_absorption_at_10_per_μm_eV": 8.93, "direct_absorption_at_589_nm_per_μm": 0, "efficiency_of_an_ideal_solar_cell_0.5_μm_thick_by_direct_absorption_percent": 0.0}, "ground_state": {"method": "r²SCAN", "program": "dft", "energy_above_hull_meV_per_atom": 36, "magnetic_order": "none"}, "notes_on_the_results": {"notes": ["Every transition is moved up by 1.29 eV, which makes the least direct gap 8.39 eV, as in HSE06. The band gap in HSE06 is 8.37 eV, and without phonons nothing is absorbed between the two.", "The transition across r²SCAN's least direct gap, at Γ, is weak: its Kane energy 2|p|²/m is 0.34 eV, as a mean over polarisations (0.00 along a, 1.0 along b and 0.00 along c). The first transition at that point whose mean Kane energy is 1 eV or more lies 0.80 eV higher.", "The polarisations' onsets lie close together: their spread, from where one reaches 1 per μm to where all do, is 0.07 eV.", "Up to 15 eV, the mean ε₂, smoothed by 0.1 eV, has peaks of 1.8 at 9.8 eV and 2.3 at 12.1 eV."]}, "run_times": {"this_property": ["HSE06 single point with band energies (18 atoms, 16 k-points, bands at 5 k-points): 23 s on 16 vCPUs (Intel Xeon).", "r²SCAN single point with independent-particle optics (18 atoms, 48 k-points, 170 bands, k·p interpolation between the k-points): 3.1 min on 4 vCPUs (Intel Xeon).", "r²SCAN single point with independent-particle optics (18 atoms, 48 k-points, 1 k-point for the optics, 69 empty bands): 34 s on 4 vCPUs (Intel Xeon).", "Together these used 21 vCPU-minutes."]}}